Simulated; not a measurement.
{"formula": "Zr2IrSi", "space_group": "Amm2", "property": "electric field gradients and quadrupole couplings", "method": {"name": "r²SCAN", "program": "dft", "known_error": "These runs use's own PAW data, which differ from the ground state's."}, "notes": ["The gradients are for atoms at rest. Vzz is the tensor's principal value of largest size. A coupling is the size of eQVzz/h, for the isotope's tabulated quadrupole moment Q (Stone, IAEA, INDC(NDS)-0833, 2021). A site's number counts its element's sites in the structure's order.", "Spin–orbit coupling is left out, which can move the gradients at and beside Ir. In our tests it moved some heavy elements' by next to nothing, and Bi's in Bi₂Se₃ by over half."], "caution": "Some of these results are doubtful; see the notes after them.", "values": {"sites": {"Zr1": {"Vzz_1e21_V_per_m2": -6.82, "asymmetry": 0.49, "isotope": "91Zr", "quadrupole_coupling_size_MHz": 29.0, "highest_NQR_line_MHz": 8.35}, "Zr2": {"Vzz_1e21_V_per_m2": 4.46, "asymmetry": 0.6, "isotope": "91Zr", "quadrupole_coupling_size_MHz": 19.0, "highest_NQR_line_MHz": 5.37}, "Ir": {"Vzz_1e21_V_per_m2": 20.5, "asymmetry": 0.5, "Vzz_axis": "along b", "isotope": "191Ir", "quadrupole_coupling_size_MHz": 404, "highest_NQR_line_MHz": 210}, "Si": {"Vzz_1e21_V_per_m2": -0.41, "asymmetry": 0.09}}}, "structure": {"cell": {"a": 3.918, "b": 3.738, "c": 10.125}, "sites": [["Zr", "2a", 0, 0, 0], ["Zr", "2b", 0.5, 0, 0.2853], ["Ir", "2a", 0, 0, 0.7282], ["Si", "2b", 0.5, 0, 0.5652]], "relaxed_in": "r²SCAN", "starting_structure": "a calculated one from the Alexandria database"}, "ground_state": {"method": "r²SCAN", "program": "dft", "energy_above_hull_meV_per_atom": 59, "magnetic_order": "none"}, "notes_on_the_results": {"notes": ["By Löwdin's projections in the DFT code, Ir's d orbitals hold 8.00 electrons, and dxy + dx²−y² − (dxz + dyz)/2 − dz² is −0.10, with z along the axis of Vzz. These counts move charge from anions to cations, so they compare only between sites with like neighbours, and to about 0.03 electron. A positive imbalance makes Vzz more positive, but uneven p orbitals, which aren't counted, often outweigh it.", "The gradient at Ir is less sure than the known error says.", "At Zr1, Zr2 and Si, a coarser mesh of k-points may change the gradient by up to a quarter, or by 0.04 × 10²¹ V/m² where it is small."]}, "run_times": {"this_property": ["r²SCAN single point with electric field gradients (4 atoms, 13,440 k-points): 5.2 min on 4 vCPUs (Intel Xeon).", "r²SCAN single point with electric field gradients on a coarser k-mesh as a check (4 atoms, 5,400 k-points): 1.7 min on 4 vCPUs (Intel Xeon).", "r²SCAN single point (4 atoms, 2,880 k-points): 33 s on 4 vCPUs (AMD EPYC).", "Together these used 30 vCPU-minutes."]}}